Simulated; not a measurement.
{"reaction": "Rh(tfac)3 → Rh(tfac)2 + tfac", "what": "Loss of tfac from tris(trifluoroacetylacetonato)rhodium as a radical, in the gas", "ligands": {"tfac": "trifluoroacetylacetonato"}, "about": "Each species is calculated as one uncharged molecule in vacuum, in its lowest form found, whatever its form in a real solid, liquid or vapour. Molecules are chosen to fill series, and some have never been made.", "series": ["Loss of tfac from M(tfac)3 as a radical, in the gas", "Loss of X from RhX3 as a radical, in the gas"], "method": {"program": "The DFT code, in Gaussian basis sets, with all electrons and scalar relativity (X2C).", "structures": "Shapes, conformers and spins were searched with the learned potential OrbMol-v2. The lowest few of each spin were then relaxed in PBE0-D3(BJ), which also gave the harmonic vibrations. That used x2c-TZVPPall on C and H, and the energies' basis on other atoms.", "energies": "Single points on those structures, each with a search for lower electronic states, in x2c-TZVPPall (quadruple zeta from K on) with added diffuse functions, and with no counterpoise correction. Open shells are unrestricted, and so is a singlet where that lowers it. Each species has the spin that is lowest in ωB97M-V, which is the main method. ωB97M(2) is a double hybrid. Its second-order term can fail badly for a partly filled d shell, above all in the first row.", "thermal_terms": "An ideal gas at 1 bar, of rigid rotors with PBE0-D3(BJ)'s unscaled harmonic vibrations. The entropy of modes under about 100 cm⁻¹ is damped by Grimme's formula. Only one conformer counts, so entropies and free energies of floppy molecules are rough. All the methods share these terms, and the spin–orbit shift.", "charges_and_bond_orders": "Intrinsic charges and spin populations come from the DFT code's own form of intrinsic atomic orbitals, and bond orders are Wiberg–Mayer indices in similar orbitals.", "spin_orbit_coupling": "Its shift is that of self-consistent two-component PBE0, in a triple-zeta basis with spin–orbit core potentials on heavy atoms. A light degenerate radical has its first-order lowering instead, and a free F, Cl or Br atom has its hydride's shift plus that lowering (an atom's from the DFT code's built-in PBE atom)."}, "check_against_measurements": "This reaction counts as unchecked, as the check had too few cases like it. On 30 measured transition metals' bond enthalpies (nearly all to F, Cl or methyl, and none of them to Zr or Hf), ωB97M-V is off by a mean of 18 kJ/mol (4.8%), and passes the marks that were set beforehand.", "check_of_the_search": "Of 139 random reactions that were searched again, with 2.5 times the effort and other random starts, 0 of 263 species and 2 of 32 saddles came out over 4 kJ/mol lower. The largest fall in a barrier was 41 kJ/mol (13%). The reaction enthalpies moved by a mean of 0.1 kJ/mol (0.04%). That leaves out 1 whose repeat hadn't ended.", "products_less_reactants": {"enthalpy_at_298_K_kJ_per_mol": {"ωB97M-V": 285.2, "PBE0-D3(BJ)": 285.0, "r²SCAN-D4": 321.1, "ωB97M(2)": 318.0}, "agreement": "The 4 values agree on its sign. They span 36 kJ/mol, or 13% of ωB97M-V's.", "its_parts_kJ_per_mol": {"ωB97M-V electronic energy": 303.1, "spin–orbit shift": -5.2, "PBE0-D3(BJ) zero-point energy": -15.1, "heating to 298 K": 2.4}, "PBE0-D3(BJ)_entropy_at_298_K_J_per_mol_K": 232, "ωB97M-V_Gibbs_energy_at_1_bar_kJ_per_mol": {"298 K": 216, "500 K": 167, "700 K": 119}, "D3(BJ)_dispersion's_part_of_PBE0's_value_kJ_per_mol": 27.7}, "the_broken_bond_in_PBE0-D3(BJ)": {"ligand": "tfac", "binds": "by 2 of its 2 possible donor atoms", "distances_Å": {"Rh–O": [1.99, 1.99]}, "sum_of_those_bonds'_orders": 0.84, "ligand's_intrinsic_charge_e": -0.42, "ligand's_Bader_charge_e": -0.52, "electronic_energy_to_part_the_unrelaxed_fragments_kJ_per_mol": 445, "their_relaxation_afterwards_kJ_per_mol": {"the rest": -89, "the ligand": -53}}, "ceilings_on_the_rate": {"method": "A rough ceiling, as no path was searched: the equilibrium constant, times the rate at which the two products would rejoin if every collision of hard spheres 5 Å across did so, and at most kT/h. A barrier to rejoining, a change of spin or the need to line up makes the real rate lower, perhaps by powers of ten. It's the forward rate alone, in the high-pressure limit, so a small molecule at a reactor's pressure can be far slower, and a surface far faster. The rates aren't checked against measurements, and an error of 10 kJ/mol changes one 8-fold at 300 °C. The methods share their entropies, whose error can be tenfold too, and isn't in the spread.", "200 °C": {"log10_of_the_rate_per_s": {"ωB97M-V": -9.6, "PBE0-D3(BJ)": -9.6, "r²SCAN-D4": -13.6, "ωB97M(2)": -13.2}, "spread_across_methods_in_powers_of_ten": 4.0, "in_ωB97M-V": {"set_by": "the products' parting", "ΔH_kJ_per_mol": 284, "log10_of_the_prefactor_of_exp(−ΔH/RT)_per_s": 21.8}}, "300 °C": {"log10_of_the_rate_per_s": {"ωB97M-V": -4.1, "PBE0-D3(BJ)": -4.1, "r²SCAN-D4": -7.4, "ωB97M(2)": -7.1}, "spread_across_methods_in_powers_of_ten": 3.3, "in_ωB97M-V": {"set_by": "the products' parting", "ΔH_kJ_per_mol": 283, "log10_of_the_prefactor_of_exp(−ΔH/RT)_per_s": 21.7}}, "400 °C": {"log10_of_the_rate_per_s": {"ωB97M-V": -0.2, "PBE0-D3(BJ)": -0.2, "r²SCAN-D4": -3.0, "ωB97M(2)": -2.8}, "spread_across_methods_in_powers_of_ten": 2.8, "in_ωB97M-V": {"set_by": "the products' parting", "ΔH_kJ_per_mol": 282, "log10_of_the_prefactor_of_exp(−ΔH/RT)_per_s": 21.7}}}, "species": [{"species": "Rh(tfac)3", "name": "tris(trifluoroacetylacetonato)rhodium", "formula": "C15H12F9O6Rh", "spin": "singlet", "spins_tried": ["singlet", "triplet", "quintet"], "starts_relaxed": {"by the learned potential": 46, "by DFT, until clearly higher": 7}, "in_PBE0-D3(BJ)": {"bonds_to_the_centre": [{"ligand": "tfac", "count": 3, "binds": "by 2 of its 2 possible donor atoms", "distances_Å": {"Rh–O": [1.988, 1.989]}, "sum_of_those_bonds'_orders": 0.84, "ligand's_intrinsic_charge_e": -0.41}], "angles_degrees": {"O–Rh–O": [88, 89, 90, 95, 176]}, "centre's_charge_e": {"intrinsic": 1.24, "Bader": 1.54}, "dipole_moment_D": 3.83, "highest_filled_level_eV": -7.04, "orbital_gap_eV": 4.97, "zero_point_energy_kJ_per_mol": 718.9, "entropy_at_298_K_J_per_mol_K": 818, "strongest_harmonic_infrared_bands_[cm⁻¹,km/mol]": [[1198, 652], [1223, 566], [1338, 909], [1583, 508], [1670, 1415]], "atoms_Å": "Rh 0.000 0.000 0.000; F -2.060 0.405 4.119; C -0.776 0.765 4.088; F -0.059 -0.217 4.632; F -0.639 1.844 4.862; C -0.331 1.012 2.641; O -0.466 -0.022 1.933; C 0.138 2.263 2.293; C 0.585 2.632 1.011; C 1.105 4.019 0.801; O 0.614 1.892 -0.008; H 0.169 3.015 3.064; H 0.781 4.699 1.585; H 0.784 4.385 -0.173; H 2.198 3.985 0.799; F -4.366 1.470 0.224; C -4.118 0.604 -0.758; F -4.041 1.288 -1.901; F -5.164 -0.219 -0.849; C -2.800 -0.136 -0.495; O -1.833 0.666 -0.389; C -2.817 -1.513 -0.415; C -1.687 -2.325 -0.200; C -1.876 -3.805 -0.100; O -0.502 -1.924 -0.056; H -3.768 -2.008 -0.528; H -0.979 -4.319 -0.441; H -2.746 -4.141 -0.661; H -2.030 -4.061 0.952; F 4.993 -1.434 -0.694; C 4.054 -1.195 0.225; F 4.508 -0.227 1.024; F 3.911 -2.299 0.955; C 2.711 -0.783 -0.392; O 1.843 -0.565 0.494; C 2.610 -0.700 -1.766; C 1.448 -0.332 -2.470; C 1.511 -0.241 -3.962; O 0.334 -0.039 -1.961; H 3.489 -0.931 -2.347; H 0.544 -0.499 -4.390; H 1.732 0.794 -4.237; H 2.291 -0.878 -4.374"}}, {"species": "Rh(tfac)2", "name": "bis(trifluoroacetylacetonato)rhodium", "formula": "C10H8F6O4Rh", "spin": "doublet", "⟨S²⟩_in_ωB97M-V": 0.752, "spins_tried": ["doublet", "quartet"], "starts_relaxed": {"by the learned potential": 38, "by DFT, until clearly higher": 6}, "in_PBE0-D3(BJ)": {"bonds_to_the_centre": [{"ligand": "tfac", "count": 2, "binds": "by 2 of its 2 possible donor atoms", "distances_Å": {"Rh–O": [1.992, 1.993]}, "sum_of_those_bonds'_orders": 0.83, "ligand's_intrinsic_charge_e": -0.49}], "angles_degrees": {"O–Rh–O": [87, 93, 180]}, "centre's_charge_e": {"intrinsic": 0.98, "Bader": 1.18}, "centre's_intrinsic_spin_population": 0.99, "dipole_moment_D": 0.13, "highest_filled_level_eV": -6.71, "orbital_gap_eV": 3.3, "zero_point_energy_kJ_per_mol": 477.1, "entropy_at_298_K_J_per_mol_K": 633, "strongest_harmonic_infrared_bands_[cm⁻¹,km/mol]": [[1197, 502], [1221, 376], [1341, 642], [1579, 358], [1658, 928]], "atoms_Å": "Rh 0.000 0.000 0.000; F 1.721 -0.774 -4.920; C 0.637 -0.590 -4.163; F 0.000 0.488 -4.622; F -0.162 -1.644 -4.338; C 0.973 -0.419 -2.677; O -0.062 -0.247 -1.977; C 2.296 -0.467 -2.282; C 2.733 -0.320 -0.952; C 4.199 -0.356 -0.658; O 1.987 -0.136 0.048; H 3.043 -0.625 -3.042; H 4.375 -0.935 0.248; H 4.773 -0.768 -1.485; H 4.544 0.663 -0.466; F 0.152 1.612 4.356; C -0.639 0.555 4.167; F 0.004 -0.525 4.613; F -1.725 0.721 4.926; C -0.974 0.399 2.679; O 0.062 0.244 1.977; C -2.297 0.442 2.285; C -2.733 0.314 0.953; C -4.195 0.413 0.651; O -1.987 0.136 -0.048; H -3.046 0.584 3.048; H -4.468 -0.347 -0.081; H -4.806 0.311 1.545; H -4.395 1.387 0.198"}}, {"species": "tfac", "name": "the neutral radical of the trifluoroacetylacetonato ligand", "formula": "C5H4F3O2", "smiles": "CC(=O)C=C([O])C(F)(F)F", "spin": "doublet", "⟨S²⟩_in_ωB97M-V": 0.773}], "run_times": ["search over shapes, conformers and spins, with the learned potential OrbMol-v2, 3 runs (14 to 43 atoms): 53 to 793 s each on 4 vCPUs (AMD EPYC).", "PBE0-D3(BJ) relaxations and vibrations, in the DFT code (43 atoms): 1,457 s on 32 vCPUs (AMD EPYC).", "single points in four functionals, with PBE0's charges and bond orders, in the DFT code (43 atoms): 617 s on 32 vCPUs (AMD EPYC).", "PBE0-D3(BJ) relaxations and vibrations, in the DFT code (29 atoms): 4,514 s on 16 vCPUs (AMD EPYC).", "single points in four functionals, with PBE0's charges and bond orders, in the DFT code (29 atoms): 685 s on 16 vCPUs (AMD EPYC).", "PBE0-D3(BJ) relaxations and vibrations, in the DFT code (14 atoms): 89 s on 8 vCPUs (AMD EPYC).", "single points in four functionals, with PBE0's charges and bond orders, in the DFT code (14 atoms): 87 s on 8 vCPUs (AMD EPYC).", "PBE0 single points without and with spin–orbit coupling, in the DFT code, 2 runs (29 to 43 atoms): 84 to 391 s each on 16 vCPUs (AMD EPYC).", "PBE0 single points without and with spin–orbit coupling, in the DFT code (14 atoms): 181 s on 4 vCPUs (AMD EPYC).", "PBE0-D3(BJ) single points of the two unrelaxed fragments, in the DFT code (29 atoms): 60 s on 16 vCPUs (AMD EPYC)."]}